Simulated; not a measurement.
{"formula": "Hf2Cr3Si", "space_group": "R-3m", "property": "a calculation that gave no result", "of": {"calculation": "magnetocrystalline anisotropy", "settings": {"functional": "r2SCAN", "self-consistent": false}}, "method": {"name": "magnetocrystalline anisotropy, for the crystal as relaxed in r²SCAN", "program": "dft"}, "notes": ["The remaining notes are on the crystal's structure and ground state.", "r²SCAN puts the magnetic metals Cr, Fe and Co too low in energy beside many of their compounds, so one that has been made can seem unstable, most of all where that element is among its competing phases.", "r²SCAN can give a metal moments that are too large, or that the real one lacks, and can choose the wrong order."], "caution": "The crystal's structure or ground state is in some doubt; see the notes after the results.", "structure": {"cell": {"a": 4.974, "c": 12.483}, "sites": [["Hf", "6c", 0, 0, 0.3781], ["Cr", "9d", 0.5, 0, 0.5], ["Si", "3a", 0, 0, 0]], "relaxed_in": "r²SCAN", "starting_structure": "a calculated one from the Alexandria database"}, "ground_state": {"method": "r²SCAN", "program": "dft", "energy_above_hull_meV_per_atom": 202, "magnetic_order": "antiferromagnetic"}, "notes_on_the_results": {"notes": ["The anisotropy is not settled, since the spins' response to spin–orbit coupling comes out unstable. An unstable response may be the method's fault, or the calculated collinear order may be no minimum.", "The remaining notes are on the crystal's structure and ground state.", "Another structure of this formula, one from the Materials Project in space group P6_3/mmc, lies 31 meV per atom below the crystal.", "In its magnetic order, a distortion strains the crystal by up to 0.4%, which is averaged out in the structure that is given."]}, "run_times": {"this_calculation": ["r²SCAN single point with force-theorem magnetic anisotropy, stopped by an error, 3 runs (12 atoms, 256 k-points, spin-polarised): 80 s to 3.2 min each on 16 vCPUs (Intel Xeon), summing to 6.6 min."]}}